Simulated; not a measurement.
{"formula": "MgTiO3", "space_group": "R-3", "property": "lattice thermal conductivity", "of": {"temperature_K": 300}, "method": {"name": "the phonons' Boltzmann equation with three-phonon, four-phonon and isotope scattering, and wave-like tunnelling between branches, on forces from r²SCAN", "program": "The DFT code, phono3py 4.13 and FourPhonon 1.3, with our own scripts for the force constants", "known_error": "In our test of r²SCAN near 300 K on 44 crystals that are bonded in three dimensions, it lay typically 13% above single crystals' measured values and 50% above polycrystals', and one in ten was off by a factor of 2."}, "notes": ["The crystal is taken as perfectly ordered, and any mixing of its elements on one kind of site, as in a solid solution, would usually lower the conductivity, and greatly if their masses differ widely.", "The conductivity is a mean over directions, for the perfect lattice as it is at 0 K, whether or not that survives to this temperature.", "The force constants were fitted to the forces in 142 randomly displaced supercells, with Born charges found by perturbation theory with r²SCAN.", "The strongest bonds set the cubic forces' share, which says little of a loosely held atom.", "The carriers' medians are weighted by the heat that each mode carries, and that of the free path needn't be the product of the other two. These medians follow whichever modes still carry the heat, so more scattering can raise them.", "Branches are counted from the lowest at each wavevector.", "The phonons' mesh has 1,089 wavevectors, and a listed mode's share of the heat is that of all its equivalent wavevectors together. The modes nearest Γ also stand for the longer waves that the mesh misses, so their shares, and those of the lowest frequencies, depend on the mesh.", "Tunnelling between branches is in the conductivity, and is left out of the shares of the heat and of the medians. Tunnelling isn't calculated again for any figure in grains, with one isotope or without four-phonon scattering.", "The grains' walls are taken to scatter every phonon.", "Wavevectors q are in the reciprocal axes of the conventional cell.", "The remaining notes are on the crystal's structure and ground state.", "In a wide-gap oxide of Ti, V, Nb, Ta, Mo or W, the gap in r²SCAN is typically 0 to 15% below the measured edge of absorption, by our tests."], "structure": {"cell": {"a": 5.054, "c": 13.879}, "sites": [["Mg", "6c", 0, 0, 0.1454], ["Ti", "6c", 0, 0, 0.356], ["O", "18f", 0.0177, 0.3717, 0.92]], "relaxed_in": "r²SCAN", "starting_structure": "a measured one from the Crystallography Open Database"}, "values": {"conductivity_W_per_m_K": 12, "conductivity_by_axis_W_per_m_K": {"a": 12, "b": 12, "c": 11}, "isotopically_pure_conductivity_W_per_m_K": 12, "conductivity_in_100_nm_grains_W_per_m_K": 7.6, "lattice_thermal_diffusivity_mm2_per_s": 4.1, "isochoric_heat_capacity_MJ_per_m3_K": 2.95, "heat_carriers": {"median_free_path_nm": 48, "median_speed_km_per_s": 4.7, "median_lifetime_ps": 8.2, "percent_of_heat_capacity_that_carries_half_the_heat": 0.7}, "frequency_below_which_heat_is_carried_cm-1": {"50%": 101, "90%": 283}, "percent_of_heat_by_frequency_cm-1": {"0 to 50": 8, "50 to 100": 41, "100 to 150": 23, "150 to 200": 11, "200 to 250": 4, "250 to 300": 5, "300 to 350": 3, "over 350": 5}, "percent_of_heat_by_branch": {"1": 20, "2": 35, "3": 28, "4": 1, "5": 2, "6": 2, "7 to 30": 12}, "modes_that_carry_the_most_heat": [{"branch": 3, "at": "q = (1/11, 0, 0)", "equivalent_wavevectors": 6, "frequency_cm-1": 65, "speed_km_per_s": 9.3, "lifetime_ps": 29, "percent_of_heat": 7.9}, {"branch": 2, "at": "q = (1/11, 0, 1/3)", "equivalent_wavevectors": 6, "frequency_cm-1": 55, "speed_km_per_s": 5.2, "lifetime_ps": 59, "percent_of_heat": 5.0}, {"branch": 1, "at": "q = (0, 1/11, 1/3)", "equivalent_wavevectors": 6, "frequency_cm-1": 54, "speed_km_per_s": 5.2, "lifetime_ps": 47, "percent_of_heat": 4.0}, {"branch": 2, "at": "q = (1/11, 0, 0)", "equivalent_wavevectors": 6, "frequency_cm-1": 35, "speed_km_per_s": 5.1, "lifetime_ps": 42, "percent_of_heat": 3.5}, {"branch": 3, "at": "q = (0, 0, 1/3)", "equivalent_wavevectors": 2, "frequency_cm-1": 67, "speed_km_per_s": 8.2, "lifetime_ps": 31, "percent_of_heat": 3.0}, {"branch": 1, "at": "q = (1/11, 0, 0)", "equivalent_wavevectors": 6, "frequency_cm-1": 32, "speed_km_per_s": 4.7, "lifetime_ps": 40, "percent_of_heat": 2.7}, {"branch": 3, "at": "q = (1/11, 0, 1/3)", "equivalent_wavevectors": 6, "frequency_cm-1": 91, "speed_km_per_s": 8.4, "lifetime_ps": 9.0, "percent_of_heat": 2.0}, {"branch": 3, "at": "q = (1/11, 1/11, 0)", "equivalent_wavevectors": 6, "frequency_cm-1": 111, "speed_km_per_s": 8.9, "lifetime_ps": 9.8, "percent_of_heat": 2.0}], "heat_capacity_weighted_anharmonic_linewidth_percent_of_frequency": 1.8, "cubic_forces_at_classical_thermal_displacements_percent_of_harmonic": 14, "four_phonon_percent_of_heat_carrying_phonons_scattering": 4, "tunnelling_percent_of_conductivity": 5}, "measured": ["Measured: thermal conductivity 7.53 W/(m K) (commercial dielectric ceramic grade).", "Measured: thermal conductivity 6.7 W/(m K) (ceramic, 298 K, 1.7% porosity)."], "ground_state": {"method": "r²SCAN", "program": "dft", "energy_above_hull_meV_per_atom": 0, "magnetic_order": "none"}, "notes_on_the_results": {"notes": ["The conductivity would be 4% higher without four-phonon scattering, and unchanged in the relaxation-time approximation.", "Our own correction for the longest sound waves, which phono3py's mesh samples poorly, gives 14% of the conductivity.", "A separate calculation of its harmonic spectrum, by frozen waves, found no imaginary mode at its own wavevectors."]}, "run_times": {"this_property": ["Drawing of randomly displaced supercells: 1 s on 4 vCPUs (AMD EPYC).", "r²SCAN single point, 124 runs: from 7 s (30 atoms, 9 k-points) to 51 s (50 atoms, 9 k-points) on 4 vCPUs, summing to 33 min.", "r²SCAN single point, 22 runs (50 atoms, 12 k-points): 7 to 19 s each on 16 vCPUs, summing to 4.2 min.", "r²SCAN DFPT permittivity and Born charges with their ground state (10 atoms, 98 k-points): 93 s on 16 vCPUs (Intel Xeon).", "phono3py and FourPhonon, phonon Boltzmann transport with three-phonon scattering and randomly sampled four-phonon processes, after a fit of force constants to given forces (10 atoms, 1,089 three-phonon q-points): 3.7 min on 16 vCPUs (Intel Xeon).", "Together these used 4.7 vCPU-hours."]}}